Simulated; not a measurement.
{"fragment": "H2", "formula": "H2", "covered_by": "acac*, 3 in the cell, or 1.9 a nm²", "abbreviations": {"acac": "acetylacetonate, C5H7O2"}, "face": "Ru(0001)", "about": "Part of a network of reactions for the thermal atomic layer deposition of Ru on itself. The slab was cut from the crystal at rev-vdW-DF2's lattice (a = 2.711, c = 4.276 Å), and is 6.4 Å thick, with its lowest 50% of atoms held. In rev-vdW-DF2's tests of this slab with Cl, CO and an adatom, a finer k-mesh than the energies' moved an energy of adsorption by up to 0.01 eV (0.5%), a wider cell (where the site was the same) by 0.01 eV (0.6%), and more held layers by 0.07 eV (3.3%), where the percentages are of those energies' mean size.", "method": "Plane-wave PAW DFT in our DFT code. rev-vdW-DF2 made the structures and vibrations, from starts that learned potentials proposed, and r²SCAN+rVV10, optB88-vdW and RPBE are single points on those structures. optB88-vdW is close kin to rev-vdW-DF2, so their agreement shows little. RPBE has no dispersion, so it binds large fragments too weakly, to the slab and to each other. A star marks what is adsorbed. Energies are electronic, with no zero-point energy unless they say so. PET-MAD ran with D3 dispersion. The slab is Ru100, with its lowest 50 atoms held, in a cell of 1.59 nm² by 25 Å, with a dipole correction. Its k-mesh is 2×2 shifted for structures and 3×3 shifted for energies, which are extrapolated from a Gaussian smearing of 0.2 eV. Each energy had a search for lower electronic states. rev-vdW-DF2's also tested for a magnet, and the other methods have spin only where it found one. In a bond or a structure the slab's atoms are marked (s) and the layer's (l), and z is from the slab's highest atom under the layer alone. Atoms count as bonded within 1.22 times the sum of their covalent radii plus 0.1 Å, and hollows of different stacking aren't told apart. Wavenumbers are with the slab held still, so by the reduced mass the stretch of a bond to one of its atoms is too low, by up to about half where that atom is much the lighter. The layer is held still too, so the stretch of a heavy atom's bond to one of its light atoms can be several times too low. The layer's copies are spectators, and whatever the equation names is added to them. Every structure has that same count, which stay whole on the slab but are arranged anew, and its energy is taken against the layer alone, as its own search arranged it, which needn't be the lowest way. What is added can squeeze the spectators into the rest of a small cell, which can cost more than on a wide face at this coverage. Only a metal atom that is added, bare or in a complex, may bond to spectators, and not if one of its ligands is their like. Any other bond to one counts as another species, and so as another step. Whether such a layer would form, or last at a process's temperature, isn't tested here.", "the_layer_alone_in_rev-vdW-DF2": {"copies_by_their_bonds": {"C to 1 Ru (×2); C to 2 Ru; O to 2 Ru (×2)": 3}}, "known_errors": ["Against 9 binding energies of H, O and small molecules on Ru, Rh and Ir, derived from measurements, the mean absolute error was 0.33 eV (29% of the mean size) in rev-vdW-DF2, 0.49 (43%) in r²SCAN+rVV10, 0.33 (29%) in optB88-vdW and 0.29 (25%) in RPBE. In rev-vdW-DF2, all of them were too strong. RPBE's error is mostly that of NH₃ and two alkanes, which it binds too weakly or not at all. In rev-vdW-DF2, 7 differences between them of over 0.2 eV (0.61 on average) were 25% off, and 100% had the right sign. So rev-vdW-DF2 missed our pass mark (0.2 eV and 25%, with differences under 50% off and 85% right in sign). Trends between faces are barely tested. No measured case had a halogen, a precursor or a large ligand, or was on Mo or a compound.", "That check is of clean faces. Among spectators only two values were checked, water's binding among O on Ru and CO's barrier to burning among O on Rh (with 0.44 of a layer, against the measured 0.5), and the mean absolute error was 0.18 eV (20% of the mean size) in rev-vdW-DF2, 0.33 (37%) in r²SCAN+rVV10, 0.18 (21%) in optB88-vdW and 0.27 (30%) in RPBE. These are too few for a pass.", "A lower arrangement may exist. A fragment that is no step's reactant has seldom had such a start.", "Of 161 random states and tops on covered faces, a search twice as long from another seed found one lower by over 0.1 eV for 29 (18%), by 1.12 eV at most, and only a higher one for 25. It found one for 1 of the 2 that had none.", "In 14 random cases with no spin in the narrower cells, VASP's r²SCAN+rVV10 gave the saddles' heights over their two ends within 0.008 eV of this program's on average (1.0% of their mean size), and 0.04 eV at worst."], "search": "The learned potential PET-MAD relaxed 56 starts, and then 32 changes to the lowest. The starts brought the free molecule down onto the layer or into a hole in it, or took its poses from the clean face, so a lower form may lie behind a barrier. Some were set aside, as it broke up (1 start). Another learned potential relaxed the lowest again. DFT relaxed 5 of the proposed structures.", "reaction": "H2(g) → H2*", "its_energy_eV": {"covered": {"rev-vdW-DF2": -0.45, "r²SCAN+rVV10": -0.56, "optB88-vdW": -0.41, "RPBE": -0.17, "range": "0.39 eV, 98% of their mean size (0.15 eV without RPBE)", "signs": "agree"}, "clean": {"rev-vdW-DF2": -0.52, "r²SCAN+rVV10": -0.69, "optB88-vdW": -0.44, "RPBE": -0.28}}, "rise_from_the_clean_face_eV": {"rev-vdW-DF2": 0.08, "r²SCAN+rVV10": 0.13, "optB88-vdW": 0.04, "RPBE": 0.12, "range": "0.09 eV, of values near zero (0.09 eV without RPBE)", "signs": "agree"}, "entrance": "PET-MAD pressed the molecule through the layer onto the slab and lifted it off in several ways, and DFT relaxed only the highest point of the lowest one or two, with the height of its centre held and springs that keep its bonds from stretching far, which can raise it. A point whose layer then moved by over 0.8 Å is passed over, so the easiest way in may be lower. It lay 5.4 Å from the slab, and at -0.04 eV against the free molecule in rev-vdW-DF2. So no clear barrier over the gas was seen, but the potential may hide one further in.", "in_rev-vdW-DF2": {"bonded": "H to 1 Ru (×2)", "bonded_on_the_clean_face": "H to 1 Ru (×2)", "bonds_to_the_slab_Å": {"H1–Ru(s)": [1.74], "H2–Ru(s)": [1.74]}, "own_bonds_Å": {"H1–H2": 0.92}, "bader_charge_e": -0.05, "bader_charges_e": {"H1": -0.04, "H2": -0.02}, "work_function_eV": {"the_layer_alone": 4.08, "with_it": 4.12}, "wavenumbers_cm-1": "284 315 359 846 1713 2267", "to_the_nearest_spectators_Å": ["H2–O(l) 2.77", "H1–H(l) 2.81", "H2–H(l) 3.09"], "structure_Å": "H1 0.00 0.00 1.65; H2 -0.57 -0.72 1.61; Ru(s) -0.30 -0.26 -0.05; O(l) 1.39 -2.64 1.94; H(l) -2.27 1.39 2.53; H(l) -2.59 -2.85 2.57"}, "notes": ["Some of the clean face's values are from a cell of another width."], "doubts": ["Some of these results are doubtful; see the notes after them."], "notes_on_the_results": {"doubts": ["In rev-vdW-DF2 1 of 5 starts of H2* didn't stay as they were. The lowest of those became 2 H*, 0.45 eV below the given state, which may be short-lived.", "On PET-MAD 9 of 40 starts of H2* on the clean face broke up, so it may split as it lands. Its state is only the lowest that stayed whole."]}, "run_times": ["a search for a fragment's layers with the learned potential PET-MAD (226 atoms): 8,138 s on 16 vCPUs (AMD EPYC).", "anneals by molecular dynamics, and relaxations with a learned potential, and not DFT (142 atoms): 126 s on one shared H100.", "relaxations with a learned potential, and not DFT, 2 runs (142 to 144 atoms): 2 to 4 s each on one shared H100.", "rev-vdW-DF2 relaxation of a slab in our DFT code, 9 runs (142 to 144 atoms): 191 to 829 s each on 16 vCPUs (AMD EPYC, Intel Xeon).", "rev-vdW-DF2 single point on a slab in our DFT code, with a search for lower electronic states, 5 runs (142 to 144 atoms): 81 to 1,319 s each on 16 vCPUs (AMD EPYC, Intel Xeon).", "a search for a fragment's poses with the learned potential PET-MAD (102 atoms): 235 s on 16 vCPUs (AMD EPYC).", "a search for a fragment's poses among spectators with the learned potential PET-MAD (144 atoms): 858 s on 16 vCPUs (AMD EPYC).", "r²SCAN+rVV10 single point on a slab in our DFT code, with a search for lower electronic states, 3 runs (142 to 144 atoms): 417 to 839 s each on 16 vCPUs (AMD EPYC, Intel Xeon).", "optB88-vdW single point on a slab in our DFT code, with a search for lower electronic states, 3 runs (142 to 144 atoms): 146 to 384 s each on 16 vCPUs (AMD EPYC, Intel Xeon).", "RPBE single point on a slab in our DFT code, with a search for lower electronic states, 3 runs (142 to 144 atoms): 100 to 328 s each on 16 vCPUs (AMD EPYC, Intel Xeon).", "rev-vdW-DF2 force constants of an adsorbate by finite differences in our DFT code (144 atoms): 738 s on 16 vCPUs (AMD EPYC).", "rev-vdW-DF2 relaxation with a molecule's height held in our DFT code, with the learned potential PET-MAD choosing the steps, 2 runs (144 atoms): 180 to 282 s each on 16 vCPUs (AMD EPYC)."]}